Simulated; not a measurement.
{"formula": "HgSe", "space_group": "P6_3mc", "property": "Bader charges", "method": {"name": "r²SCAN+rVV10, with Bader's analysis of the density", "program": "our DFT code", "known_error": "In our tests on over 100 crystals, our DFT code's and VASP's mean charges of an element differed by 0.01 e in the median, and by about 0.3 e at most, in perchlorates, where our DFT code's match a calculation with all the electrons."}, "notes": ["A Bader charge is not an oxidation state: in a salt it's usually smaller, and in an alloy it also counts how the atoms share the space.", "Our own script averages the atoms' charges, and gives any maximum of the density on a bond between two like atoms of a non-metal or metalloid to those atoms.", "Electrons between the atoms, as in an electride, count as an atom's unless the density has a maximum there.", "The values leave out spin–orbit coupling."], "caution": "The crystal's structure or ground state is in some doubt; see the notes after the results.", "values": {"mean_charges_e": {"Hg": 0.44, "Se": -0.44}, "mean_basin_volumes_Å3": {"Hg": 27.3, "Se": 30.8}}, "structure": {"cell": {"a": 4.343, "c": 7.109}, "sites": [["Hg", "2b", "1/3", "2/3", 0], ["Se", "2b", "1/3", "2/3", 0.3753]], "relaxed_in": "r²SCAN+rVV10", "starting_structure": "a calculated one from the Open Quantum Materials Database"}, "ground_state": {"method": "r²SCAN+rVV10", "program": "our DFT code", "energy_above_hull_meV_per_atom": 29, "magnetic_order": "none"}, "notes_on_the_results": {"notes": ["The remaining notes are on the crystal's structure and ground state.", "The crystal lies 29 meV per atom above another structure of this formula, one from the Materials Project in space group P3_221.", "The ground state's bands, in r²SCAN+rVV10, touch or overlap only slightly, and that functional can close a real gap."]}, "run_times": {"this_property": ["Our DFT code, r²SCAN+rVV10 single point with Bader charges (4 atoms, 2,250 k-points): 27 s on 4 vCPUs (AMD EPYC)."]}}